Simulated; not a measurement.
{"formula": "BiAlTaO6", "space_group": "P312", "property": "Bader charges", "method": {"name": "r²SCAN, with Bader's analysis of the density", "program": "our DFT code", "known_error": "In our tests on over 100 crystals, our DFT code's and VASP's mean charges of an element differed by 0.01 e in the median, and by about 0.3 e at most, in perchlorates, where our DFT code's match a calculation with all the electrons."}, "notes": ["A Bader charge is not an oxidation state: in a salt it's usually smaller, and in an alloy it also counts how the atoms share the space.", "Our own script averages the atoms' charges, and gives any maximum of the density on a bond between two like atoms of a non-metal or metalloid to those atoms.", "Electrons between the atoms, as in an electride, count as an atom's unless the density has a maximum there.", "The values leave out spin–orbit coupling."], "caution": "The crystal's structure or ground state is in some doubt; see the notes after the results.", "values": {"mean_charges_e": {"Bi": 2.3, "Al": 2.59, "Ta": 3.01, "O": -1.32}, "mean_basin_volumes_Å3": {"Bi": 15.5, "Al": 3.2, "Ta": 8.9, "O": 13.2}}, "structure": {"cell": {"a": 5.118, "c": 4.713}, "sites": [["Bi", "1a", 0, 0, 0], ["Al", "1d", "1/3", "2/3", 0.5], ["Ta", "1f", "2/3", "1/3", 0.5], ["O", "6l", 0.0107, 0.3678, 0.2784]], "relaxed_in": "r²SCAN", "starting_structure": "a calculated one from the Alexandria database"}, "ground_state": {"method": "r²SCAN", "program": "our DFT code", "energy_above_hull_meV_per_atom": 111, "magnetic_order": "none"}, "notes_on_the_results": {"notes": ["The remaining notes are on the crystal's structure and ground state.", "By the formula's charges, its Bi has a partly filled s shell, so in the real crystal those ions may split into two valences and open a gap. In our tests BaBiO₃, SrBiO₃ and BiO₂ were metals with one Bi site, but had gaps in lower forms with two."]}, "run_times": {"this_property": ["Our DFT code, r²SCAN single point with Bader charges (9 atoms, 1,100 k-points): 36 s on 4 vCPUs (Intel Xeon)."]}}